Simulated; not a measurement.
{"formula": "Ba3SiS5", "space_group": "I4/mcm", "property": "Seebeck coefficient against doping and temperature", "of": {"carriers": "electrons"}, "method": {"name": "Boltzmann equation at a constant relaxation time, on HSE06's bands with spin–orbit coupling, as our own script fitted them to its levels and r²SCAN's", "program": "The DFT code and BoltzTraP2 26.3.1", "known_error": "In our only tests with gaps over 1 eV in r²SCAN, on three oxides and TiCoSb, whose gaps reach 2.2 eV, it fell short of all 14 measured coefficients, typically by a third."}, "notes": ["BoltzTraP2 interpolated the bands from 108 k-points that symmetry leaves distinct, and misses further points near the edges by about 2 meV.", "Each mass is that of one parabolic band with as many electrons and the same conductivity or Seebeck coefficient.", "The values without an axis are for grains of all orientations side by side.", "While one sign of carrier conducts, the coefficient depends on how the relaxation time changes with energy, and not on its length. The second set of values has scattering in proportion to the density of states, which in doped crystals missed measurements by more, nearly always falling short, and sometimes had the wrong sign.", "Doping only moves the Fermi level in the static crystal's bands, which is crude at 10²¹ per cm³. Phonon drag and polarons are left out, and whether the crystal can be so doped or so heated isn't calculated.", "The remaining notes are on the crystal's structure and ground state.", "The gap in r²SCAN+rVV10 is typically 20 to 30% too narrow, by our tests."], "structure": {"cell": {"a": 8.428, "c": 13.456}, "sites": [["Ba", "4a", 0, 0, 0.25], ["Ba", "8h", 0.1654, 0.6654, 0], ["Si", "4b", 0, 0.5, 0.25], ["S", "4c", 0, 0, 0], ["S", "16l", 0.1409, 0.6409, 0.3453]], "relaxed_in": "r²SCAN+rVV10", "starting_structure": "a calculated one from the Alexandria database"}, "values": {"net_doping_per_cm3": [1e+18, 1e+19, 1e+20, 1e+21], "seebeck_coefficient_microvolt_per_K": {"300 K": [-529, -333, -154, -64], "600 K": [-637, -440, -250, -100], "900 K": [-696, -498, -303, -124]}, "seebeck_coefficient_with_scattering_by_density_of_states_microvolt_per_K": {"300 K": [-473, -278, -108, -48], "600 K": [-568, -371, -184, -78], "900 K": [-633, -435, -244, -102]}, "seebeck_coefficient_by_axis_microvolt_per_K": {"a": {"300 K": [-518, -322, -143, -57], "600 K": [-620, -423, -234, -99], "900 K": [-685, -487, -294, -129]}, "c": {"300 K": [-541, -345, -166, -68], "600 K": [-653, -455, -264, -101], "900 K": [-704, -506, -310, -120]}}, "conductivity_over_relaxation_time_1e18_per_ohm_m_s": {"300 K": [0.023, 0.23, 2.2, 21], "600 K": [0.022, 0.22, 2.2, 21], "900 K": [0.021, 0.21, 2.1, 20]}, "conductivity_over_relaxation_time_by_axis_1e18_per_ohm_m_s": {"a": {"300 K": [0.018, 0.18, 1.7, 12], "600 K": [0.015, 0.15, 1.5, 12], "900 K": [0.014, 0.14, 1.4, 12]}, "c": {"300 K": [0.032, 0.32, 3.4, 39], "600 K": [0.035, 0.35, 3.6, 38], "900 K": [0.036, 0.36, 3.6, 36]}}, "fermi_level_above_the_conduction_band_bottom_eV": {"300 K": [-0.09, -0.03, 0.05, 0.22], "600 K": [-0.24, -0.12, 0.01, 0.21], "900 K": [-0.42, -0.24, -0.06, 0.2]}, "conductivity_mass_in_electron_masses": {"300 K": [1.2, 1.2, 1.3, 1.4], "600 K": [1.3, 1.3, 1.3, 1.4], "900 K": [1.3, 1.3, 1.3, 1.4]}, "seebeck_mass_in_electron_masses": {"300 K": [1.3, 1.3, 1.4, 2.2], "600 K": [1.5, 1.5, 1.6, 1.8], "900 K": [1.6, 1.6, 1.6, 1.6]}, "highest_power_factor_over_relaxation_time_1e10_W_per_m_K2_s": {"300 K": 8.4, "600 K": 22, "900 K": 33}, "doping_at_that_power_factor_per_cm3": {"300 K": 9e+20, "600 K": 7e+20, "900 K": 7e+20}, "seebeck_coefficient_at_that_power_factor_microvolt_per_K": {"300 K": -68, "600 K": -122, "900 K": -156}, "with_a_coefficient_of_at_least_100_microvolt_per_K": {"highest_power_factor_over_relaxation_time_1e10_W_per_m_K2_s": {"300 K": 5.9}, "doping_at_that_power_factor_per_cm3": {"300 K": 3e+20}, "seebeck_coefficient_at_that_power_factor_microvolt_per_K": {"300 K": -101}}, "gap_of_these_bands_eV": 3.15}, "ground_state": {"method": "r²SCAN+rVV10", "program": "dft", "energy_above_hull_meV_per_atom": 21, "magnetic_order": "none"}, "notes_on_the_results": {"notes": ["The bands are r²SCAN's, corrected by a fit to HSE06's own levels at 34 k-points. Near the edges the fit misses a point that is left out of it by about 3 meV, on average.", "The bands have a gap of 3.15 eV, against a gap of 2.58 eV in r²SCAN with spin–orbit coupling.", "Within 0.3 eV of their bottom, the conduction bands have minima at the zone-boundary point k = (0, 0, 1) (one valley). Here k is in the reciprocal axes of the conventional cell. Valleys with a barrier of under 15 meV between them count as one.", "The highest power factor is sought among the dopings of 10¹⁷ to 10²¹ per cm³ that give the coefficient the carriers' own sign, and leave the Fermi level within 0.5 eV of the gap. At 300 K its coefficient is under 100 μV/K in size, so the carriers' own conduction of heat would leave a poor thermoelectric.", "The remaining notes are on the crystal's structure and ground state.", "The crystal lies 21 meV per atom above another structure of this formula, a measured one (COD 2107161) in space group Pnma."]}, "run_times": {"this_property": ["r²SCAN single point, 2 runs (18 atoms): 9 s (3×3×3 k-mesh) and 19 s (5×5×5 k-mesh) on 4 vCPUs (AMD EPYC).", "r²SCAN single point with band energies (18 atoms, 3×3×3 k-mesh, bands at 37 k-points): 11 s on 16 vCPUs (AMD EPYC).", "r²SCAN single point with band energies (18 atoms, 3×3×3 k-mesh, bands at 17 k-points): 19 s on 4 vCPUs (AMD EPYC).", "r²SCAN+SOC single point with band energies, 4 runs (18 atoms, 3×3×3 k-mesh): from 12 s (bands at 4 k-points) to 2.7 min (bands at 94 k-points) on 16 vCPUs, summing to 3.4 min.", "Gaussian-process model of a hybrid's correction to the bands, 3 runs: 1 to 2 s each on 4 vCPUs (Intel Xeon), summing to 5 s.", "HSE06+SOC single point with band energies, 2 runs (18 atoms, 2×2×2 k-mesh, light settings): 3.0 min (bands at 12 k-points) and 6.3 min (bands at 18 k-points) on 16 vCPUs (Intel Xeon).", "BoltzTraP2, band interpolation and Boltzmann transport (18 atoms, 13 bands, 108 irreducible k-points): 7 s on 4 vCPUs (Intel Xeon).", "BoltzTraP2, band interpolation and search for valleys (18 atoms, 13 bands, 108 irreducible k-points): 3 s on 4 vCPUs (Intel Xeon).", "Together these used 3.5 vCPU-hours."]}}